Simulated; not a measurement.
{"formula": "SmZrF7", "space_group": "P2_1/c", "property": "electric field gradients and quadrupole couplings", "method": {"name": "r²SCAN", "program": "our DFT code", "known_error": "In our tests on 74 crystals, 83 quadrupole couplings of various elements lay typically 10% from the measured ones, and within 25% four times in five, though small ones can be far off."}, "notes": ["The gradients are for atoms at rest. Vzz is the tensor's principal value of largest size. A coupling is the size of eQVzz/h, for the isotope's tabulated quadrupole moment Q (Stone, IAEA, INDC(NDS)-0833, 2021). A site's number counts its element's sites in the structure's order.", "Any hyperfine field from the 4f moments of Sm is left out.", "The remaining notes are on the crystal's structure and ground state.", "Sm is calculated as trivalent, with its 4f electrons held in the core, so their moment and levels are left out. Its PAW file is pslibrary's, regenerated with an added f projector that was set by agreement with VASP.", "Sm's empty 4f level may really lie below the conduction band, and narrow the gap.", "The gap in r²SCAN is usually too narrow, unless a real 4f level lies inside it."], "values": {"sites": {"Sm": {"Vzz_1e21_V_per_m2": null}, "Zr": {"Vzz_1e21_V_per_m2": -1.32, "asymmetry": 0.34, "Vzz_axis": "at 17° to its shortest bond (to F)", "isotope": "91Zr", "quadrupole_coupling_size_MHz": 5.63, "highest_NQR_line_MHz": 1.65}, "F1": {"Vzz_1e21_V_per_m2": 4.47, "asymmetry": 0.17}, "F2": {"Vzz_1e21_V_per_m2": 4.25, "asymmetry": 0.64}, "F3": {"Vzz_1e21_V_per_m2": 5.11, "asymmetry": 0.1}, "F4": {"Vzz_1e21_V_per_m2": 4.95, "asymmetry": 0.12}, "F5": {"Vzz_1e21_V_per_m2": 4.82, "asymmetry": 0.3}, "F6": {"Vzz_1e21_V_per_m2": 4.86, "asymmetry": 0.22}, "F7": {"Vzz_1e21_V_per_m2": 5.18, "asymmetry": 0.09}}}, "structure": {"cell": {"a": 9.145, "b": 5.727, "c": 12.311, "beta": 117.97}, "sites": [["Sm", "4e", 0.1862, 0.2423, 0.2663], ["Zr", "4e", 0.2731, 0.7451, 0.0441], ["F", "4e", 0.0253, 0.7391, 0.9428], ["F", "4e", 0.0339, 0.587, 0.733], ["F", "4e", 0.2554, 0.5418, 0.172], ["F", "4e", 0.2689, 0.02, 0.1444], ["F", "4e", 0.28, 0.0474, 0.4541], ["F", "4e", 0.2861, 0.5414, 0.4194], ["F", "4e", 0.4785, 0.2318, 0.3612]], "relaxed_in": "r²SCAN", "starting_structure": "a calculated one from the Materials Project"}, "ground_state": {"method": "r²SCAN", "program": "our DFT code", "energy_above_hull_meV_per_atom": 21, "magnetic_order_without_4f_moments": "none"}, "notes_on_the_results": {"notes": ["In 10²¹ V/m², Vzz comes out as −7.18 (asymmetry 0.46) at Sm. That isn't given as a value, since the 4f electrons are frozen as a round shell, which leaves out their own gradient."]}, "run_times": {"this_property": ["Our DFT code, r²SCAN single point with electric field gradients (36 atoms, 72 k-points): 24 s on 16 vCPUs (Intel Xeon)."]}}